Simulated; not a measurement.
{"formula": "ScHfFeCo", "space_group": "P4mm", "property": "electric field gradients and quadrupole couplings", "method": {"name": "r²SCAN", "program": "dft", "known_error": "In our tests on 74 crystals, none a known magnet or with a U, 83 quadrupole couplings lay typically 10% from the measured ones, but small ones can be far off, and in four salts with nearly degenerate d orbitals Fe's Mössbauer splittings were mostly 1.6 to 3 times too large."}, "notes": ["The gradients are for atoms at rest. Vzz is the tensor's principal value of largest size. A coupling is the size of eQVzz/h, for the isotope's tabulated quadrupole moment Q (Stone, IAEA, INDC(NDS)-0833, 2021).", "Spin–orbit coupling is left out, which can move the gradients at and beside Hf. In our tests it moved some heavy elements' by next to nothing, and Bi's in Bi₂Se₃ by over half.", "The gradients are those of the magnetic state, whose order, uneven filling of the orbitals or slight distortion can give a site a gradient or an asymmetry that the structure's symmetry forbids. Where it makes a site's atoms differ, the largest is given. An NQR line leaves out the hyperfine field of that order, which would split it.", "The remaining notes are on the crystal's structure and ground state.", "r²SCAN puts the magnetic metals Cr, Fe and Co too low in energy beside many of their compounds, so one that has been made can seem unstable, most of all where that element is among its competing phases.", "r²SCAN can give a metal moments that are too large, or that the real one lacks, and can choose the wrong order."], "caution": "Some of these results are doubtful; see the notes after them.", "values": {"sites": {"Sc": {"Vzz_1e21_V_per_m2": -0.06, "asymmetry": 0.0, "Vzz_axis": "along c", "isotope": "45Sc", "quadrupole_coupling_size_MHz": 0.33, "highest_NQR_line_MHz": 0.071}, "Hf": {"Vzz_1e21_V_per_m2": 7.08, "asymmetry": 0.0, "isotope": "177Hf", "quadrupole_coupling_size_MHz": 577, "highest_NQR_line_MHz": 124}, "Fe": {"Vzz_1e21_V_per_m2": 0.55, "asymmetry": 0.0}, "Co": {"Vzz_1e21_V_per_m2": -1.59, "asymmetry": 0.0, "isotope": "59Co", "quadrupole_coupling_size_MHz": 16.2, "highest_NQR_line_MHz": 3.47}}}, "structure": {"cell": {"a": 3.14, "c": 6.232}, "sites": [["Sc", "1a", 0, 0, 0], ["Hf", "1a", 0, 0, 0.4929], ["Fe", "1b", 0.5, 0.5, 0.2565], ["Co", "1b", 0.5, 0.5, 0.74]], "relaxed_in": "r²SCAN", "starting_structure": "a calculated one from the Alexandria database"}, "ground_state": {"method": "r²SCAN", "program": "dft", "energy_above_hull_meV_per_atom": 93, "magnetic_order": "ferrimagnetic", "kind_of_order_is_decided_in_this_method": false}, "notes_on_the_results": {"notes": ["At Sc, a coarser mesh of k-points changes the gradient by 11%.", "At Hf, Fe and Co, a coarser mesh of k-points may change the gradient by up to a quarter, or by 0.04 × 10²¹ V/m² where it is small."]}, "run_times": {"this_property": ["r²SCAN single point with electric field gradients, 2 runs (4 atoms, spin-polarised): 94 s (6,084 k-points) and 3.3 min (16,250 k-points) on 16 vCPUs (AMD EPYC)."]}}